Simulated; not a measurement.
{"formula": "NpH2F4", "space_group": "P2/m", "property": "magnetic ground state among collinear orders", "method": {"name": "r²SCAN+rVV10", "program": "dft", "known_error": "On compounds of Ce, Yb and the actinides in our tests, it told rightly whether a magnet has a net moment or is an antiferromagnet in 29 of 41, and gave moments to 30 of 43 that have no magnetic order."}, "notes": ["The moments are spins alone, and a site's is that within a sphere whose radius is about 0.4 of its atom's shortest bond.", "The values with spin–orbit coupling rest on a further run, with no atom moved and the spins started along c. All the others leave it out. A small change in an actinide's spin doesn't show that the coupling matters little.", "A partly filled 5f shell has several states in r²SCAN, and a calculation can end in one that is up to 0.1 eV per atom above the lowest, with another gap and another ranking of the magnetic orders.", "The moments on neptunium are the spins alone, without the orbital moment, which opposes the spin and is usually as large or larger. The real moments on neptunium, and their order, may be quite different, or they may vanish.", "r²SCAN puts the filled 5f levels of neptunium too high and the empty ones too low, so the real gap may be much wider than r²SCAN's, as it was by 1.5 to 2 eV in our tests of three dioxides.", "With spin–orbit coupling a gap in r²SCAN+rVV10 is usually too narrow, so it needn't be nearer the real one than the gap without."], "caution": "Some of these results are doubtful; see the notes after them.", "structure": {"cell": {"a": 3.854, "b": 3.82, "c": 7.188, "beta": 93.77}, "sites": [["Np", "1a", 0, 0, 0], ["H", "2n", 0.4582, 0.5, 0.5452], ["F", "2m", 0.5029, 0, 0.8311], ["F", "2n", -0.0289, 0.5, 0.169]], "relaxed_in": "r²SCAN+rVV10", "starting_structure": "a calculated one from the Alexandria database"}, "values": {"magnetic_order": "ferromagnetic", "kind_of_order_is_decided_in_this_method": false, "net_moment_μB_per_formula_unit": 3.0, "magnetisation_T": 0.33, "site_moments_μB": {"Np": 2.6}, "with_spin_orbit": {"sizes_of_spin_moments_μB": {"Np": 2.47}, "net_spin_moment_μB_per_formula_unit": 2.87}, "without_it_on_the_same_k_points": {"sizes_of_spin_moments_μB": {"Np": 2.6}, "net_spin_moment_μB_per_formula_unit": 3.0}, "list_of_orders": [{"order": "parallel spins", "energy_meV_per_magnetic_atom": 0}, {"order": "spins opposed in none of the Np–Np pairs at 3.82 Å, none at 3.85 Å and all at 7.18 Å", "energy_meV_per_magnetic_atom": 0.1}, {"order": "spins opposed in half of the Np–Np pairs at 3.82 Å, none at 3.85 Å and none at 7.18 Å", "energy_meV_per_magnetic_atom": 1.1}, {"order": "spins opposed in all of the Np–Np pairs at 3.82 Å, none at 3.85 Å and all at 7.18 Å", "energy_meV_per_magnetic_atom": 1.9}]}, "ground_state": {"method": "r²SCAN+rVV10", "program": "dft", "energy_above_hull_meV_per_atom": 113}, "notes_on_the_results": {"notes": ["By their coarse meshes of k-points, the list's energies can be several meV off.", "The magnetic order is undecided, since the lowest states are too close to rank with confidence. One of them has opposed spins and no net moment, and the values are for another.", "This is the lowest state found from 14 collinear starts. The list's distances and energies, per Np, are from rougher runs with fewer k-points, on the structure relaxed from parallel spins. With the full k-points, and relaxed only where that promised a gain, the best other state lies within 0.1 meV per Np of it. In the rougher runs, an opposed order at +1.9 meV per Np has a gap in r²SCAN+rVV10 that is 0.32 eV wider than parallel spins'. The list leaves out further states, from +1.9 up."]}}